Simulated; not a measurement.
{"formula": "Rb2Li14Pb3O14", "space_group": "Immm", "property": "spin–orbit splittings at the band edges", "method": {"name": "r²SCAN with spin–orbit coupling", "program": "dft", "known_error": "In our tests on 11 semiconductors with no atom heavier than tellurium, r²SCAN's split-off energies were typically 5% under the measured ones (in Carrier and Wei, arXiv:cond-mat/0403409), while its gaps are usually too narrow, and its spin splittings have had only one test against measurement (Sakano et al., arXiv:1205.3005)."}, "notes": ["The bands, and so the gap, were made self-consistent with spin–orbit coupling, with no atom moved.", "The crystal has an inversion, which with time reversal keeps every level twofold, so no band's spins are split.", "Coordinates of k are in the reciprocal axes of the conventional cell.", "The remaining notes are on the crystal's structure and ground state.", "The gap in r²SCAN is typically 20 to 30% too narrow, by our tests."], "values": {"r²SCAN_gap_without_the_coupling_eV": 2.55, "r²SCAN_gap_with_the_coupling_eV": 2.57, "valence_top_at": "zone-boundary point k = (0.5, 0.5, 0.5)", "conduction_bottom_at": "Γ", "valence_spin_splitting_meV": 0, "valence_spin_splitting_coefficient_α_eV_Å": 0, "conduction_spin_splitting_meV": 0, "conduction_spin_splitting_coefficient_α_eV_Å": 0}, "structure": {"cell": {"a": 7.27, "b": 7.958, "c": 12.837}, "sites": [["Rb", "4e", 0.2671, 0, 0], ["Li", "4g", 0, 0.3421, 0], ["Li", "8l", 0, 0.3547, 0.2688], ["Li", "16o", 0.2273, 0.344, 0.1345], ["Pb", "2c", 0.5, 0.5, 0], ["Pb", "4i", 0, 0, 0.228], ["O", "4f", 0.2048, 0.5, 0], ["O", "8l", 0, 0.187, 0.3728], ["O", "8l", 0, 0.2184, 0.1289], ["O", "8m", 0.2915, 0, 0.2497]], "relaxed_in": "r²SCAN", "starting_structure": "a calculated one from the Materials Project"}, "ground_state": {"method": "r²SCAN", "program": "dft", "energy_above_hull_meV_per_atom": 0, "magnetic_order": "none"}, "notes_on_the_results": {"notes": ["Without the coupling, neither edge is a threefold level that lies clear of the other bands, so no split-off energy is given."]}, "run_times": {"this_property": ["r²SCAN+SOC single point with band energies (33 atoms, 32 k-points, with a search for the band edges over many further k-points): 37 s on 16 vCPUs (AMD EPYC)."]}}